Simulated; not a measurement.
{"formula": "La2Mg15Zn2", "space_group": "R-3m", "property": "relaxed structure and formation energy", "method": {"name": "r²SCAN", "program": "dft", "known_error": "On alloys and other crystals with few anions or none in our tests, it missed measured formation enthalpies by 0.05 eV per atom and volumes by 1.5% on average. Its competing phases and elements may have used any of our builds. Put on one zero, their energies agreed within 0.13 meV per atom in nine of ten, but about one magnetic run in fifty ended in another state."}, "notes": ["A learned potential took the relaxation's first steps, and DFT finished it. No distortion of lower symmetry was looked for, except any that an order of spins or orbitals brings, so the crystal may be unstable against one.", "The hull is built from a list of measured and predicted phases of these elements, in the same method. Most of those were relaxed by a learned potential and then loosely by DFT, which in a few left the potential's cell as it was.", "The states at the Fermi level are averaged over about 0.1 eV.", "A label such as Mg1 counts that element's sites, in the structure's order.", "The formation energy is relative to double hcp La, hcp Mg and hcp Zn.", "Our list of phases has no other structure of this formula, so none was compared."], "structure": {"cell": {"a": 10.168, "c": 15.075}, "sites": [["La", "6c", 0, 0, 0.3257], ["Mg", "9d", 0.5, 0, 0.5], ["Mg", "18f", 0.2942, 0, 0], ["Mg", "18h", 0.1654, 0.8346, 0.4862], ["Zn", "6c", 0, 0, 0.0925]], "relaxed_in": "r²SCAN", "before_relaxation": {"source": "a calculated one from the Alexandria database", "space_group": "R-3m", "cell": {"a": 10.2, "c": 15.097}, "sites": [["La", "6c", 0, 0, 0.3243], ["Mg", "9d", 0.5, 0, 0.5], ["Mg", "18f", 0.2963, 0, 0], ["Mg", "18h", 0.1646, 0.8354, 0.486], ["Zn", "6c", 0, 0, 0.0939]]}}, "values": {"formation_energy_eV_per_atom": -0.071, "energy_above_hull_meV_per_atom": 55, "cohesive_energy_eV_per_atom": 1.99, "band_gap_eV": 0.0, "states_at_fermi_level_per_eV_per_atom": 0.41, "unenhanced_sommerfeld_coefficient_mJ_per_K2_per_mol_of_atoms": 0.96, "density_g_per_cm3": 2.85, "volume_Å3_per_atom": 23.68, "magnetic_order": "none", "dimensions_of_bonding": 3, "is_polar": false, "nearest_neighbours_Å": {"Zn–Zn": 2.79, "Mg–Mg": 2.94, "La–Zn": 3.52}, "neighbours": {"La": "1 Zn at 3.52 Å and 18 Mg at 3.61 to 4.07 Å", "Mg1": "8 Mg (4 at 2.94 and 4 at 2.95 Å), 2 Zn at 3.14 Å and 2 La at 3.79 Å [icosahedron]", "Mg2": "8 Mg at 2.94 to 3.13 Å, 2 Zn at 3.30 Å and 2 La at 3.61 Å [distorted icosahedron]", "Mg3": "8 Mg at 2.94 to 3.13 Å, 1 Zn at 3.24 Å and 3 La (1 at 3.68, 1 at 3.79 and 1 at 4.07 Å)", "Zn": "1 Zn at 2.79 Å, 12 Mg (3 at 3.14, 3 at 3.24 and 6 at 3.30 Å) and 1 La at 3.52 Å"}, "lowest_mixture_of_other_formulas": [{"formula": "La2Mg17", "space_group": "P6_3/mmc", "share_of_atoms": 0.69, "formation_energy_eV_per_atom": -0.093, "structure_is_from": "the Materials Project"}, {"formula": "LaMg8Zn4", "space_group": "I4/mmm", "share_of_atoms": 0.26, "formation_energy_eV_per_atom": -0.171, "structure_is_from": "Alexandria"}, {"formula": "LaMgZn2", "space_group": "Fm-3m", "share_of_atoms": 0.051, "formation_energy_eV_per_atom": -0.341, "structure_is_from": "the Materials Project"}], "energy_above_that_mixture_meV_per_atom": 55}, "notes_on_the_results": {"notes": ["No moments survive from a start with parallel spins."]}, "run_times": {"relaxation_and_ground_state": ["The learned potential PET-MAD, first guess at the structure, which DFT may not use (19 atoms): 14 s on 4 vCPUs (AMD EPYC).", "r²SCAN single point, 2 runs (19 atoms): 25 s (80 k-points, light settings) and 26 s (3×3×3 k-mesh, spin-polarised) on 4 vCPUs (Intel Xeon).", "r²SCAN single point, 2 runs (19 atoms): 10 s (200 k-points) and 13 s (80 k-points, spin-polarised, light settings) on 16 vCPUs (Intel Xeon).", "r²SCAN relaxation (19 atoms, 108 k-points, 5 steps): 9 s on 16 vCPUs (AMD EPYC).", "r²SCAN single point with band energies (19 atoms, 108 k-points, bands at 101 k-points): 30 s on 16 vCPUs (AMD EPYC).", "Together these used 21 vCPU-minutes."]}}